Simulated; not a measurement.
{"material": "Y(0001) on B-ended TiB₂(0001) (aluminium diboride structure)", "family": "metal films on borides", "design": {"metal": "Y(0001)", "substrate": "TiB2(0001):B"}, "interface": "Y(0001) on B-ended TiB₂(0001) (aluminium diboride structure)", "metal_structure": "hcp", "model": "A clean film on a clean face, at 0 K. It is strained to a common cell with at least six of its atoms to a layer, and never to a smaller one or a multiple of that, even where the two lattices match, so it usually meets the face at many different sites. The work of adhesion is the work to part them, or twice the metal's surface energy if that is less. The contact angle follows from it by the Young–Dupré equation.", "method": "r²SCAN+rVV10 with PAW at 450 eV, in the DFT code. The learned potential PET-MAD searched for the face's reconstruction and the film's placing, and DFT relaxed the lowest that it found, with the ceramic's lower half held and the film's outer layers rigid. There is no dipole correction. Each material's crystal and surface energy, and an insulator's band edges, were calculated once beforehand, and aren't among this design's timed runs.", "check_against_measurements": {"summary": "The work of adhesion was compared with published wetting, mostly read at second hand (Samsonov 1973, Passerone 2006 and 2007, and others). Nearly all is of liquid drops, whose works were divided by 0.78, the median ratio of the liquids' measured tensions to the calculated surface energies. On 18 pairs, changes were 1.21 J/m² off, against 1.36 for predicting none. All 18 were calculated to wet fully, though 13 were measured at over 90°, perhaps on oxidised faces. Each value is then twice the metal's surface energy, whatever the substrate. With one disputed pair, Cu on TiB₂, the method is no better than predicting no change. The height is unchecked. Those pairs are all on TiB₂, ZrB₂ and HfB₂, so the other borides are unchecked, as are films of Sb, Bi and compounds.", "properties": {"work of adhesion": {"bar": "missed, with an error in a change of 1.21 J/m² where at most 0.45 was allowed, and 55% of signs right where 80% were needed", "least_change_taken_as_resolved": "1.3 J/m²"}}}, "work_of_adhesion_J_per_m2": 2.42, "work_to_part_J_per_m2": 5.1, "work_to_part_before_sides_relax_J_per_m2": 5.67, "work_to_part_by_PET_MAD_J_per_m2": 4.24, "given_back_as_sides_relax_J_per_m2": {"film": 0.35, "ceramic": 0.22}, "contact_angle_degrees": 0, "metal_surface_energy_J_per_m2": 1.21, "ceramic_surface_energy_mean_of_both_faces_J_per_m2": 4.68, "first_layer_above_highest_ceramic_atom_angstrom": 1.95, "first_layer_to_nearest_ceramic_atom": {"Y–Ti": {"least_angstrom": 3.65, "mean_angstrom": 3.77, "film_atoms": 9, "film_atoms_near_the_least": 7, "near_means_within_angstrom": 0.35}, "Y–B": {"least_angstrom": 2.37, "mean_angstrom": 2.51, "film_atoms": 9, "film_atoms_near_the_least": 9, "near_means_within_angstrom": 0.35}}, "in_the_top_angstrom_of_a_cell_of_the_bare_face": "2 B", "area_angstrom2": 102.9, "film_principal_strains": [-0.0092, -0.0092], "angle_as_laid_between_film_shortest_in_plane_bond_and_face_shortest_repeat_degrees": 13.9, "k_mesh": [3, 3, 1], "structure_relaxed_by_PET_MAD": {"cell_angstrom": [[-10.579, 2.618, 0.0], [3.023, -10.47, 0.0], [0.0, 0.0, 29.856]], "elements": ["Ti", "Ti", "Ti", "Ti", "Ti", "Ti", "Ti", "Ti", "Ti", "Ti", "Ti", "Ti", "Ti", "B", "B", "B", "B", "B", "B", "B", "B", "B", "B", "B", "B", "B", "B", "B", "B", "B", "B", "B", "B", "B", "B", "B", "B", "B", "B", "Ti", "Ti", "Ti", "Ti", "Ti", "Ti", "Ti", "Ti", "Ti", "Ti", "Ti", "Ti", "Ti", "B", "B", "B", "B", "B", "B", "B", "B", "B", "B", "B", "B", "B", "B", "B", "B", "B", "B", "B", "B", "B", "B", "B", "B", "B", "B", "Ti", "Ti", "Ti", "Ti", "Ti", "Ti", "Ti", "Ti", "Ti", "Ti", "Ti", "Ti", "Ti", "B", "B", "B", "B", "B", "B", "B", "B", "B", "B", "B", "B", "B", "B", "B", "B", "B", "B", "B", "B", "B", "B", "B", "B", "B", "B", "Y", "Y", "Y", "Y", "Y", "Y", "Y", "Y", "Y", "Y", "Y", "Y", "Y", "Y", "Y", "Y", "Y", "Y", "Y", "Y", "Y", "Y", "Y", "Y", "Y", "Y", "Y", "Y", "Y", "Y", "Y", "Y", "Y", "Y", "Y", "Y"], "positions_angstrom": [[-4.534, -7.853, 5.5], [-6.045, -5.235, 5.5], [-7.556, -2.617, 5.5], [-9.067, 0.0, 5.5], [-1.511, -7.853, 5.5], [-3.022, -5.235, 5.5], [-4.534, -2.617, 5.5], [-6.045, 0.0, 5.5], [1.512, -7.853, 5.5], [0.0, -5.235, 5.5], [-1.511, -2.617, 5.5], [-3.022, 0.0, 5.5], [-7.556, -7.853, 5.5], [-4.534, -6.108, 7.03], [-6.045, -3.49, 7.03], [-7.556, -0.872, 7.03], [-9.068, 1.745, 7.03], [-1.511, -6.108, 7.03], [-3.022, -3.49, 7.03], [-4.534, -0.872, 7.03], [-3.022, -8.725, 7.03], [1.511, -6.108, 7.03], [0.0, -3.49, 7.03], [-1.511, -0.872, 7.03], [0.0, -8.725, 7.03], [-7.556, -6.108, 7.03], [-3.022, -6.98, 7.03], [-4.534, -4.363, 7.03], [-6.045, -1.745, 7.03], [-7.556, 0.873, 7.03], [0.0, -6.98, 7.03], [-1.511, -4.363, 7.03], [-3.022, -1.745, 7.03], [-4.534, 0.873, 7.03], [-7.556, -4.363, 7.03], [-9.068, -1.745, 7.03], [0.0, -1.745, 7.03], [1.511, -9.598, 7.03], [-6.045, -6.98, 7.03], [-4.534, -7.853, 8.648], [-6.045, -5.235, 8.648], [-7.556, -2.618, 8.648], [-9.068, 0.0, 8.648], [-1.511, -7.853, 8.648], [-3.022, -5.235, 8.648], [-4.534, -2.618, 8.648], [-6.045, 0.0, 8.648], [1.511, -7.853, 8.648], [0.0, -5.235, 8.648], [-1.511, -2.618, 8.648], [-3.022, 0.0, 8.648], [0.0, 0.0, 8.648], [-4.524, -6.111, 10.262], [-6.044, -3.491, 10.23], [-7.552, -0.869, 10.248], [-9.062, 1.749, 10.257], [-1.507, -6.115, 10.285], [-3.02, -3.496, 10.249], [-4.535, -0.864, 10.262], [-3.017, -8.719, 10.284], [1.506, -6.114, 10.262], [0.002, -3.497, 10.258], [-1.517, -0.871, 10.257], [-0.007, -8.725, 10.284], [-7.561, -6.107, 10.247], [-3.014, -6.981, 10.284], [-4.526, -4.364, 10.255], [-6.046, -1.738, 10.255], [-7.549, 0.879, 10.261], [-0.004, -6.987, 10.284], [-1.508, -4.371, 10.262], [-3.023, -1.74, 10.248], [-4.536, 0.88, 10.284], [-7.56, -4.367, 10.256], [-9.07, -1.749, 10.248], [0.001, -1.745, 10.23], [1.504, -9.596, 10.261], [-6.039, -6.982, 10.248], [-4.516, -7.846, 11.923], [-6.034, -5.245, 11.842], [-7.567, -2.622, 11.843], [-9.055, 0.003, 11.844], [-1.51, -7.853, 12.0], [-3.007, -5.246, 11.924], [-4.528, -2.607, 11.843], [-6.041, 0.017, 11.923], [1.496, -7.86, 11.923], [-0.001, -5.253, 11.923], [-1.511, -2.63, 11.845], [-3.035, 0.01, 11.923], [-0.007, 0.006, 11.844], [-4.556, -6.049, 13.504], [-6.042, -3.491, 13.262], [-7.574, -0.896, 13.404], [-9.112, 1.752, 13.483], [-1.469, -6.068, 13.641], [-3.03, -3.462, 13.403], [-4.572, -0.923, 13.504], [-3.073, -8.712, 13.64], [1.577, -6.116, 13.5], [0.033, -3.454, 13.484], [-1.492, -0.916, 13.483], [0.018, -8.778, 13.638], [-7.526, -6.114, 13.396], [-3.034, -6.926, 13.645], [-4.55, -4.319, 13.474], [-6.073, -1.785, 13.474], [-7.616, 0.882, 13.501], [0.057, -6.995, 13.642], [-1.47, -4.314, 13.501], [-3.012, -1.77, 13.405], [-4.571, 0.833, 13.642], [-7.505, -4.37, 13.474], [-9.048, -1.727, 13.401], [0.003, -1.745, 13.276], [1.537, -9.655, 13.497], [-6.07, -6.976, 13.404], [-7.562, -9.6, 15.675], [-10.096, -2.474, 15.533], [-3.496, -10.624, 15.522], [-8.686, -5.574, 15.519], [-6.04, -3.475, 15.651], [-10.693, -8.34, 15.536], [-4.896, -7.512, 15.536], [-13.499, -2.127, 15.521], [-12.085, -5.237, 15.572], [-11.178, -1.151, 18.656], [-10.079, -4.621, 18.674], [-7.605, -2.082, 18.584], [-8.999, -8.062, 18.659], [-6.47, -5.546, 18.576], [-14.618, -0.218, 18.58], [-5.5, -9.111, 18.656], [-13.619, -3.808, 18.672], [-12.556, -7.279, 18.676], [-7.553, -9.596, 21.514], [-9.568, -2.616, 21.514], [-4.026, -10.469, 21.514], [-8.56, -6.106, 21.514], [-6.041, -3.488, 21.514], [-11.079, -8.724, 21.514], [-5.034, -6.978, 21.514], [-13.094, -1.743, 21.514], [-12.086, -5.234, 21.514], [-11.079, -1.162, 24.356], [-10.071, -4.652, 24.356], [-7.552, -2.034, 24.356], [-9.064, -8.142, 24.356], [-6.545, -5.524, 24.356], [-14.605, -0.289, 24.356], [-5.538, -9.014, 24.356], [-13.598, -3.779, 24.356], [-12.59, -7.269, 24.356]]}, "structure_relaxed_by_DFT": {"cell_angstrom": [[-10.579, 2.618, 0.0], [3.023, -10.47, 0.0], [0.0, 0.0, 29.856]], "elements": ["Ti", "Ti", "Ti", "Ti", "Ti", "Ti", "Ti", "Ti", "Ti", "Ti", "Ti", "Ti", "Ti", "B", "B", "B", "B", "B", "B", "B", "B", "B", "B", "B", "B", "B", "B", "B", "B", "B", "B", "B", "B", "B", "B", "B", "B", "B", "B", "Ti", "Ti", "Ti", "Ti", "Ti", "Ti", "Ti", "Ti", "Ti", "Ti", "Ti", "Ti", "Ti", "B", "B", "B", "B", "B", "B", "B", "B", "B", "B", "B", "B", "B", "B", "B", "B", "B", "B", "B", "B", "B", "B", "B", "B", "B", "B", "Ti", "Ti", "Ti", "Ti", "Ti", "Ti", "Ti", "Ti", "Ti", "Ti", "Ti", "Ti", "Ti", "B", "B", "B", "B", "B", "B", "B", "B", "B", "B", "B", "B", "B", "B", "B", "B", "B", "B", "B", "B", "B", "B", "B", "B", "B", "B", "Y", "Y", "Y", "Y", "Y", "Y", "Y", "Y", "Y", "Y", "Y", "Y", "Y", "Y", "Y", "Y", "Y", "Y", "Y", "Y", "Y", "Y", "Y", "Y", "Y", "Y", "Y", "Y", "Y", "Y", "Y", "Y", "Y", "Y", "Y", "Y"], "positions_angstrom": [[-4.534, -7.853, 5.5], [-6.045, -5.235, 5.5], [-7.556, -2.617, 5.5], [-9.067, 0.0, 5.5], [-1.511, -7.853, 5.5], [-3.022, -5.235, 5.5], [-4.534, -2.617, 5.5], [-6.045, 0.0, 5.5], [1.512, -7.853, 5.5], [0.0, -5.235, 5.5], [-1.511, -2.617, 5.5], [-3.022, 0.0, 5.5], [-7.556, -7.853, 5.5], [-4.534, -6.108, 7.03], [-6.045, -3.49, 7.03], [-7.556, -0.872, 7.03], [-9.068, 1.745, 7.03], [-1.511, -6.108, 7.03], [-3.022, -3.49, 7.03], [-4.534, -0.872, 7.03], [-3.022, -8.725, 7.03], [1.511, -6.108, 7.03], [0.0, -3.49, 7.03], [-1.511, -0.872, 7.03], [0.0, -8.725, 7.03], [-7.556, -6.108, 7.03], [-3.022, -6.98, 7.03], [-4.534, -4.363, 7.03], [-6.045, -1.745, 7.03], [-7.556, 0.873, 7.03], [0.0, -6.98, 7.03], [-1.511, -4.363, 7.03], [-3.022, -1.745, 7.03], [-4.534, 0.873, 7.03], [-7.556, -4.363, 7.03], [-9.068, -1.745, 7.03], [0.0, -1.745, 7.03], [1.511, -9.598, 7.03], [-6.045, -6.98, 7.03], [-4.534, -7.853, 8.648], [-6.045, -5.235, 8.648], [-7.556, -2.618, 8.648], [-9.068, 0.0, 8.648], [-1.511, -7.853, 8.648], [-3.022, -5.235, 8.648], [-4.534, -2.618, 8.648], [-6.045, 0.0, 8.648], [1.511, -7.853, 8.648], [0.0, -5.235, 8.648], [-1.511, -2.618, 8.648], [-3.022, 0.0, 8.648], [0.0, 0.0, 8.648], [-4.525, -6.111, 10.26], [-6.045, -3.49, 10.235], [-7.556, -0.868, 10.251], [-9.063, 1.748, 10.253], [-1.509, -6.114, 10.284], [-3.02, -3.493, 10.251], [-4.536, -0.863, 10.26], [-3.018, -8.72, 10.284], [1.504, -6.114, 10.26], [0.0, -3.496, 10.253], [-1.516, -0.87, 10.253], [-0.007, -8.724, 10.284], [-7.56, -6.109, 10.251], [-3.015, -6.982, 10.285], [-4.528, -4.365, 10.251], [-6.046, -1.739, 10.251], [-7.55, 0.879, 10.261], [-0.005, -6.986, 10.285], [-1.509, -4.372, 10.261], [-3.025, -1.742, 10.251], [-4.536, 0.88, 10.285], [-7.561, -4.366, 10.25], [-9.069, -1.749, 10.251], [-0.0, -1.745, 10.237], [1.502, -9.596, 10.261], [-6.042, -6.98, 10.251], [-4.521, -7.848, 11.9], [-6.041, -5.24, 11.827], [-7.562, -2.619, 11.827], [-9.062, 0.004, 11.833], [-1.512, -7.853, 11.963], [-3.012, -5.244, 11.9], [-4.532, -2.612, 11.827], [-6.042, 0.013, 11.9], [1.498, -7.857, 11.9], [-0.002, -5.249, 11.899], [-1.511, -2.624, 11.833], [-3.034, 0.009, 11.899], [-0.006, 0.003, 11.833], [-4.556, -6.055, 13.467], [-6.045, -3.49, 13.242], [-7.574, -0.887, 13.392], [-9.104, 1.756, 13.442], [-1.475, -6.068, 13.608], [-3.026, -3.468, 13.391], [-4.568, -0.919, 13.468], [-3.076, -8.713, 13.609], [1.568, -6.115, 13.467], [0.027, -3.465, 13.443], [-1.503, -0.91, 13.443], [0.016, -8.778, 13.609], [-7.535, -6.116, 13.391], [-3.04, -6.928, 13.613], [-4.546, -4.325, 13.435], [-6.072, -1.775, 13.434], [-7.612, 0.88, 13.47], [0.054, -6.992, 13.613], [-1.478, -4.318, 13.47], [-3.023, -1.763, 13.382], [-4.571, 0.831, 13.614], [-7.517, -4.371, 13.435], [-9.052, -1.737, 13.382], [-0.0, -1.745, 13.257], [1.533, -9.65, 13.47], [-6.06, -6.971, 13.382], [-7.556, -9.597, 15.629], [-10.131, -2.489, 15.54], [-3.445, -10.609, 15.522], [-8.73, -5.538, 15.524], [-6.048, -3.488, 15.611], [-10.69, -8.304, 15.539], [-4.867, -7.532, 15.538], [-13.51, -2.177, 15.524], [-12.089, -5.234, 15.622], [-11.215, -1.132, 18.61], [-10.086, -4.612, 18.611], [-7.629, -2.092, 18.532], [-8.971, -8.041, 18.61], [-6.459, -5.56, 18.532], [-14.619, -0.197, 18.532], [-5.498, -9.146, 18.611], [-13.626, -3.812, 18.611], [-12.549, -7.278, 18.611], [-7.553, -9.597, 21.445], [-9.568, -2.617, 21.445], [-4.027, -10.47, 21.445], [-8.56, -6.107, 21.445], [-6.042, -3.489, 21.445], [-11.079, -8.724, 21.445], [-5.034, -6.979, 21.445], [-13.094, -1.744, 21.445], [-12.087, -5.234, 21.445], [-11.079, -1.162, 24.287], [-10.072, -4.653, 24.287], [-7.553, -2.035, 24.287], [-9.064, -8.143, 24.287], [-6.545, -5.525, 24.287], [-14.606, -0.29, 24.287], [-5.538, -9.015, 24.287], [-13.598, -3.78, 24.287], [-12.59, -7.27, 24.287]]}, "work_of_adhesion_is_capped": "The calculated work to part is larger than the metal's own work of cohesion, so the work of adhesion is the latter. The work to part is the interface's, and a margin of under about 0.1 J/m² doesn't settle which would break first.", "run_times": ["search of a film's placings with PET-MAD (153 atoms): 121 s on 16 vCPUs (AMD EPYC).", "r²SCAN+rVV10 relaxation of a slab, 5 runs (36 to 153 atoms): 22 to 371 s each on 16 vCPUs (AMD EPYC, Intel Xeon)."]}